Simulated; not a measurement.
{"formula": "Mg2AuGe", "space_group": "P4/mmm", "property": "orbital make-up of the electronic states", "method": {"name": "r²SCAN, with Löwdin's projections of the states", "program": "our DFT code", "known_error": "In our tests on 61 crystals, our DFT code and VASP agreed within 0.05 eV on a centre and 1 point on a share nine times in ten, but another choice of orbitals often changes a share by 10 to 60% of itself, and typically moves a centre by 0.1 eV, or by 0.3 for an early metal's d and 0.7 for a metal's p."}, "notes": ["Our DFT code projects the states on free atoms' orbitals, made orthogonal by Löwdin's method, and our own script averages over energy, so counts and shares are approximate.", "A shell's centre is the mean energy of the middle 80% of its filled states, over all its element's atoms, and its marks are the means around their 10% and 90% points. Its count includes its share of the bonds, so a formally empty shell has one too.", "Energies are from the Fermi level, and states are counted down to −12 eV, or −17 for Ge 4s and Ge 4p. A shell may have gaps between its marks, so its centre is a mean and needn't be a level. Weight in a distant band can pull a mark far out, and the centre too.", "Densities of states are of both spins, and are converged to about 5%, except beside narrow peaks and in dips. Those at the Fermi level are averaged over about 0.1 eV, so beside a steep edge they take in its tail.", "These states are calculated without spin–orbit coupling, which would split Au 5d."], "caution": "Some of these results are doubtful; see the notes after them.", "structure": {"cell": {"a": 3.234, "c": 6.989}, "sites": [["Mg", "2g", 0, 0, 0.2369], ["Au", "1c", 0.5, 0.5, 0], ["Ge", "1d", 0.5, 0.5, 0.5]], "relaxed_in": "r²SCAN", "starting_structure": "a calculated one from the Alexandria database"}, "values": {"filled_shells": {"Au 5d": {"electrons_per_atom": 9.8, "centre_eV": -5.25, "lower_mark_eV": -6.2, "upper_mark_eV": -4.1}, "Ge 4s": {"electrons_per_atom": 1.8, "centre_eV": -8.17, "lower_mark_eV": -10.6, "upper_mark_eV": -2.7}, "Ge 4p": {"electrons_per_atom": 3.5, "centre_eV": -2.97, "lower_mark_eV": -6.7, "upper_mark_eV": -0.7}}, "states_at_the_fermi_level_per_eV_per_atom": 0.31, "mean_states_per_eV_per_atom_in_ranges_from_the_fermi_level": {"−1.5 to 0 eV": 0.31, "−0.3 to 0 eV": 0.32, "0 to 0.3 eV": 0.31, "0 to 1.5 eV": 0.3}, "shares_at_the_fermi_level_percent": {"Ge 4p": 38, "Ge 4s": 5, "Au 5d": 4, "the rest": 52}, "states_at_the_fermi_level_per_eV_per_atom_of_its_element": {"Au 5d": 0.049, "Ge 4s": 0.064, "Ge 4p": 0.47}}, "ground_state": {"method": "r²SCAN", "program": "our DFT code", "energy_above_hull_meV_per_atom": 118, "magnetic_order": "none"}, "notes_on_the_results": {"notes": ["Within 1.5 eV of the Fermi level the density of states, per eV and atom and averaged over about 0.1 eV, is highest (0.34) at the lower end of that range. Within 1.5 eV of the Fermi level it is lowest (0.27) at +0.55 eV.", "The rest of the states lies in shells that aren't named, such as most elements' outer s, or in no orbital, as between the atoms. At the Fermi level it is so large that the named shells are a poor description. Most metals' empty p shells aren't projected on, so their neighbours' counts and shares take in part of that weight."]}, "run_times": {"this_property": ["Our DFT code, r²SCAN single point with density of states (4 atoms, 605 k-points, 4,000-point k-mesh for the density of states): 19 s on 4 vCPUs (AMD EPYC)."]}}